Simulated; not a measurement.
{"formula": "CaNiCuGa2", "space_group": "I-4m2", "property": "relaxed structure and formation energy", "method": {"name": "r²SCAN", "program": "dft", "known_error": "On alloys and other crystals with few anions or none in our tests, it missed measured formation enthalpies by 0.05 eV per atom and volumes by 1.5% on average. Its competing phases and elements may have used any of our builds. Put on one zero, their energies agreed within 0.13 meV per atom in nine of ten, but about one magnetic run in fifty ended in another state."}, "notes": ["A learned potential took the relaxation's first steps, and DFT finished it. No distortion of lower symmetry was looked for, except any that an order of spins or orbitals brings, so the crystal may be unstable against one.", "The hull is built from a list of measured and predicted phases of these elements, in the same method. Most of those were relaxed by a learned potential and then loosely by DFT, which in a few left the potential's cell as it was.", "In our tests the cohesive energies of 22 transition metals missed by 0.4 eV per atom on average, and a compound carries its elements' errors in proportion.", "The states at the Fermi level are averaged over about 0.1 eV.", "The formation energy is relative to fcc Ca, ferromagnetic fcc Ni, fcc Cu and α-Ga.", "Our list of phases has no other structure of this formula, so none was compared."], "structure": {"cell": {"a": 4.177, "c": 9.835}, "sites": [["Ca", "2a", 0, 0, 0], ["Ni", "2c", 0, 0.5, 0.25], ["Cu", "2d", 0, 0.5, 0.75], ["Ga", "4e", 0, 0, 0.3671]], "relaxed_in": "r²SCAN", "before_relaxation": {"source": "a calculated one from the Alexandria database", "space_group": "I-4m2", "cell": {"a": 4.229, "c": 9.917}, "sites": [["Ca", "2a", 0, 0, 0], ["Ni", "2c", 0, 0.5, 0.25], ["Cu", "2d", 0, 0.5, 0.75], ["Ga", "4e", 0, 0, 0.368]]}}, "values": {"formation_energy_eV_per_atom": -0.373, "energy_above_hull_meV_per_atom": 59, "cohesive_energy_eV_per_atom": 3.64, "band_gap_eV": 0.0, "states_at_fermi_level_per_eV_per_atom": 0.51, "unenhanced_sommerfeld_coefficient_mJ_per_K2_per_mol_of_atoms": 1.2, "density_g_per_cm3": 5.84, "volume_Å3_per_atom": 17.16, "magnetic_order": "none", "dimensions_of_bonding": 3, "is_polar": false, "nearest_neighbours_Å": {"Cu–Ga": 2.39, "Ni–Ga": 2.39, "Ca–Ni": 3.23}, "neighbours": {"Ca": "4 Ni at 3.23 Å, 4 Cu at 3.23 Å and 8 Ga at 3.23 Å", "Ni": "4 Ga at 2.39 Å, 4 Cu at 2.95 Å and 4 Ca at 3.23 Å", "Cu": "4 Ga at 2.39 Å, 4 Ni at 2.95 Å and 4 Ca at 3.23 Å", "Ga": "2 Ni at 2.39 Å, 2 Cu at 2.39 Å, 1 Ga at 2.61 Å and 4 Ca at 3.23 Å"}, "lowest_mixture_of_other_formulas": [{"formula": "CaNi2Ga3", "space_group": "Cmcm", "share_of_atoms": 0.54, "formation_energy_eV_per_atom": -0.514, "structure_is_from": "the Materials Project"}, {"formula": "CaCu5", "space_group": "P6/mmm", "share_of_atoms": 0.24, "formation_energy_eV_per_atom": -0.115, "structure_is_from": "the Materials Project"}, {"formula": "CaGa2", "space_group": "P6_3/mmc", "share_of_atoms": 0.165, "formation_energy_eV_per_atom": -0.601, "structure_is_from": "the Materials Project"}, {"formula": "Ca3Ni4Ga4", "space_group": "I-43m", "share_of_atoms": 0.055, "formation_energy_eV_per_atom": -0.508, "structure_is_from": "the Materials Project"}], "energy_above_that_mixture_meV_per_atom": 59}, "notes_on_the_results": {"notes": ["No lower state came from starting with parallel or opposed spins."]}, "run_times": {"relaxation_and_ground_state": ["The learned potential PET-OMat, first guess at the structure, which DFT may not use (5 atoms): 10 s on 4 vCPUs (AMD EPYC).", "r²SCAN single point, 11 runs: from 10 s (5 atoms, 400 k-points, light settings) to 62 s (10 atoms, 216 k-points, spin-polarised, light settings) on 4 vCPUs (Intel Xeon), summing to 4.0 min.", "r²SCAN single point (10 atoms, 256 k-points, spin-polarised, light settings): 29 s on 16 vCPUs (Intel Xeon).", "r²SCAN relaxation (5 atoms, 512 k-points, 5 steps): 29 s on 4 vCPUs (Intel Xeon).", "r²SCAN single point with band energies (5 atoms, 512 k-points, bands at 284 k-points): 48 s on 4 vCPUs (Intel Xeon).", "Together these used 30 vCPU-minutes."]}}